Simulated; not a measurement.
{"formula": "RbVO(PO4)", "space_group": "P2_12_12_1", "property": "surface energy and band edges", "of": {"face": "(0 1 0)", "termination": "O, with P at 1.42 Å, 2 O at 1.51 Å and O at 2.00 Å beneath it as cut"}, "method": {"name": "r²SCAN+U (U = 1 eV on V) on a slab", "program": "dft", "known_error": "Magnets with a gap are untested, and on ten faces of other crystals ionisation energies were on average 0.8 eV too low in r²SCAN and 0.4 eV off in HSE06, and up to 1.7 and 1.1 too low. No slab in those tests had a U."}, "notes": ["The slab was started in the crystal's magnetic order, and no other was tried at the face.", "The band edges are the crystal's own, and leave out the face's states in the gap.", "The moments are sizes, for each element's outermost atoms, however deep those lie. Each is within a sphere whose radius is about 0.4 of its atom's shortest bond, so a change in that bond at the face changes the value by that alone.", "The cut isn't flat, but goes round some atoms.", "The cut breaks 15.7 Rb–O (2.89 to 3.30 Å) and 3.1 V–O (1.99 Å) bonds per nm², for the two new faces together.", "The slab is bare and stoichiometric. A learned potential (PET-OMat) chose its cut and starting positions, from which r²SCAN+U relaxed it, with its middle held. A reconstruction may have been missed.", "The remaining notes are on the crystal's structure and ground state.", "A real form can lie above another if it is made at high pressure or temperature. DFT can also misrank two forms, as r²SCAN puts rutile above anatase, and hcp Co above bcc.", "r²SCAN+U can choose the wrong magnetic order, or give one to a crystal that really has none.", "A U can give moments to a compound with one d electron that really has none, as it does the metal SrVO₃, and VO₂, whose ions really pair."], "caution": "Some of these results are doubtful; see the notes after them.", "values": {"surface_energy_J_per_m2": 0.62, "ionisation_energy_eV": 7.44, "electron_affinity_eV": 4.74, "gap_at_face_eV": 1.89, "filled_surface_states_above_valence_top_eV": 0.47, "empty_surface_states_below_conduction_bottom_eV": 0.35, "tensile_surface_stress_averaged_over_directions_N_per_m": 0.0, "outer_atoms_move_out_from_slab_middle_A": {"O": 0.07}, "moment_within_spheres_of_topmost_atoms_μB": {"V": 0.71}, "their_moment_within_spheres_in_the_crystal_μB": {"V": 0.71}}, "structure": {"cell": {"a": 7.622, "b": 7.925, "c": 8.335}, "sites": [["Rb", "4a", 0.1204, 0.045, 0.2725], ["V", "4a", 0.1119, 0.4625, 0.621], ["P", "4a", 0.1249, 0.3197, 0.9036], ["O", "4a", 0.0203, 0.93, 0.6752], ["O", "4a", 0.0619, 0.1405, 0.9352], ["O", "4a", 0.0682, 0.3318, 0.4811], ["O", "4a", 0.1886, 0.3933, 0.0639], ["O", "4a", 0.232, 0.669, 0.272]], "relaxed_in": "r²SCAN+U (U = 1 eV on V)", "starting_structure": "a measured one from the Crystallography Open Database", "slab": {"atoms": 96, "thickness_A": 23.8, "surface_cell": {"a": 7.62, "b": 8.34, "gamma": 90.0}}}, "ground_state": {"method": "r²SCAN+U", "program": "dft", "energy_above_hull_meV_per_atom": 22, "magnetic_order": "ferromagnetic", "kind_of_order_is_decided_in_this_method": false}, "notes_on_the_results": {"notes": ["A calculation of the band edges in HSE06 failed.", "In the slab's middle, the orbitals that have a U started from the crystal's own filling. Near its faces they went on from a thinner slab's, which had started from that too. The free atoms were slightly shaken. Some or all of the outer V ions ended in another filling than the crystal's. The outer ions' other fillings weren't searched, and one may lie lower.", "The remaining notes are on the crystal's structure and ground state.", "The crystal lies 22 meV per atom above another structure of this formula, one built by analogy with a form of RbTiPO₅, in space group Pna2_1.", "The magnetic order is undecided, since the lowest states are too close to rank with confidence.", "The gap depends on the order: in r²SCAN+U and on the same k-points, another state, with opposed spins and no net moment, has a gap that is 0.08 eV wider."]}, "run_times": {"this_property": ["The learned potential PET-OMat, first guess at the structure, which DFT may not use (32 atoms): 10 s on 4 vCPUs (Intel Xeon).", "The learned potential PET-OMat, screening and relaxations of candidate slabs, 5 runs: from 1.9 min (at most 96 atoms, 1 face) to 9.9 min (at most 96 atoms, 12 faces) on 16 vCPUs (Intel Xeon), summing to 21 min.", "r²SCAN+U relaxation in a fixed cell, 10 runs (spin-polarised): from 53 s (32 atoms, 36 k-points, 6 steps) to 7.8 min (96 atoms, 6 k-points, cell with vacuum, 9 steps) on 16 vCPUs (Intel Xeon), summing to 36 min.", "r²SCAN+U single point, 13 runs (spin-polarised): from 19 s (32 atoms, 3×3×3 k-mesh) to 2.9 min (96 atoms, 9 k-points, cell with vacuum) on 16 vCPUs (Intel Xeon), summing to 19 min.", "r²SCAN+U single point with band energies, 4 runs (spin-polarised): from 22 s (32 atoms, 3×3×3 k-mesh, bands at 1 k-point) to 6.8 min (96 atoms, 9 k-points, bands at 20 k-points, cell with vacuum) on 16 vCPUs, summing to 16 min.", "HSE06 single point with band energies (32 atoms, 3×3×3 k-mesh, bands at 1 k-point, spin-polarised): 92 s on 16 vCPUs (Intel Xeon).", "HSE06 single point, unfinished, 3 runs (64 atoms, 4 k-points, spin-polarised, cell with vacuum): 5.0 to 13 h each on 16 vCPUs (Intel Xeon), summing to 24 h.", "Together these used 405 vCPU-hours.", "These runs were for 4 cuts of its faces together."]}}